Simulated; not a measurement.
{"formula": "RbSrAlF6", "space_group": "Imma", "property": "orbital make-up of the electronic states", "method": {"name": "r²SCAN, with Löwdin's projections of the states", "program": "our DFT code", "known_error": "In our tests on 61 crystals, our DFT code and VASP agreed within 0.05 eV on a centre and 1 point on a share nine times in ten, but another choice of orbitals often changes a share by 10 to 60% of itself, and typically moves a centre by 0.1 eV, or by 0.3 for an early metal's d and 0.7 for a metal's p."}, "notes": ["Our DFT code projects the states on free atoms' orbitals, made orthogonal by Löwdin's method, and our own script averages over energy, so counts and shares are approximate.", "A shell's centre is the mean energy of the middle 80% of its filled states, over all its element's atoms, and its marks are the means around their 10% and 90% points. Its count includes its share of the bonds, so a formally empty shell has one too.", "What a shell has below the lowest energy that is counted, as in the 2s bands of N, O and F, is left out, so its count can be short.", "Energies are from the valence-band top, and states are counted down to −12 eV, or −17 for Rb 4p. A shell may have gaps between its marks, so its centre is a mean and needn't be a level. Weight in a distant band can pull a mark far out, and the centre too.", "The shares of the highest filled and the lowest empty state are means over any states that are degenerate with them. Those within 0.3 eV can differ, since a flatter band nearby can outweigh that state.", "The empty d shell of Sr is projected on for the shares, and not for the counts.", "The d shell of Sr is wide enough to take in part of the neighbours' states, so its weight in the filled states can be too high.", "These states are calculated without spin–orbit coupling, which would split Rb 4p.", "The remaining notes are on the crystal's structure and ground state.", "The gap of a halide in r²SCAN is typically 25 to 35% too narrow, by our tests."], "caution": "Some of these results are doubtful; see the notes after them.", "values": {"filled_shells": {"Rb 4p": {"electrons_per_atom": 6.0, "centre_eV": -6.56, "lower_mark_eV": -6.6, "upper_mark_eV": -6.5}, "Al 3p": {"electrons_per_atom": 0.5, "centre_eV": -3.18, "lower_mark_eV": -5.1, "upper_mark_eV": -1.4}, "F 2p": {"electrons_per_atom": 5.7, "centre_eV": -1.4, "lower_mark_eV": -3.6, "upper_mark_eV": -0.2}}, "shares_within_0.3_eV_of_the_valence_band_top_percent": {"F 2p": 97, "Sr 4d": 1, "the rest": 2}, "shares_within_0.3_eV_of_the_conduction_band_bottom_percent": {"F 2p": 1, "Sr 4d": 1, "the rest": 98}, "shares_of_the_highest_filled_state_percent": {"F 2p": 97, "the rest": 3}, "shares_of_the_lowest_empty_state_percent": {"Sr 4d": 1, "the rest": 99}}, "structure": {"cell": {"a": 7.222, "b": 7.956, "c": 9.888}, "sites": [["Rb", "4e", 0, 0.25, 0.5932], ["Sr", "4a", 0, 0, 0], ["Al", "4c", 0.25, 0.25, 0.25], ["F", "4e", 0, 0.25, 0.2013], ["F", "4e", 0, 0.25, 0.8735], ["F", "16j", 0.2167, 0.0916, 0.3754]], "relaxed_in": "r²SCAN", "starting_structure": "a calculated one from the Alexandria database"}, "ground_state": {"method": "r²SCAN", "program": "our DFT code", "energy_above_hull_meV_per_atom": 24, "magnetic_order": "none"}, "notes_on_the_results": {"notes": ["The highest energy at which Rb 4p holds most of the states is −6.42 eV, and the next band begins 0.90 eV above that.", "The rest of the states lies in shells that aren't named, such as most elements' outer s, or in no orbital, as between the atoms. At the conduction-band bottom it is so large that the named shells are a poor description. Most metals' empty p shells aren't projected on, so their neighbours' counts and shares take in part of that weight."]}, "run_times": {"this_property": ["Our DFT code, r²SCAN single point with density of states, 2 runs (18 atoms, 5×5×5 k-mesh, 10×10×10 k-mesh for the density of states): 23 to 28 s each on 16 vCPUs (Intel Xeon).", "Of these, the runs added for the analysis of the shells (methods run: r²SCAN) used 7.5 vCPU-minutes.", "Of these, the runs added for the analysis of the band edges (methods run: r²SCAN) used 6.1 vCPU-minutes.", "A calculation may also rest on runs that weren't added for it."]}}